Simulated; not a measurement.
{"formula": "Na2AgAsO4", "space_group": "Pmn2_1", "property": "effective masses", "method": {"name": "r²SCAN without spin–orbit coupling or phonons, as the bare bands' conductivity masses, averaged over each edge's carriers at 300 K", "program": "The DFT code and BoltzTraP2 26.3.1", "known_error": "We have no test on bands as narrow as its holes', whose masses depend strongly on the functional, and whose real carriers often hop as small polarons, while in our tests the electrons' masses of 12 semiconductors were 8% off HSE06's."}, "notes": ["A carrier's mass is the harmonic mean over directions.", "The distance to the next band is the least at one k-point, among the states within 0.1 eV of the edge.", "Coordinates of k are in the reciprocal axes of the conventional cell.", "The remaining notes are on the crystal's structure and ground state.", "r²SCAN puts Cu's and Ag's filled d levels too high, so such a compound's gap is typically 0.8 to 1.5 eV too narrow, and can close."], "values": {"electron_mass_mₑ": 0.42, "electron_masses_by_direction_mₑ": {"along a": 0.36, "along c": 0.45, "along b": 0.47}, "electron_density_of_states_mass_mₑ": 0.41, "effective_density_of_conduction_states_at_300_K_per_cm3": 6.7e+18, "conduction_bottom_at": "Γ", "distance_to_the_next_conduction_band_eV": 2.53, "hole_mass_mₑ": 4.7, "hole_masses_by_direction_mₑ": {"along a": 2.4, "along b": 8.4, "along c": 9.8}, "hole_density_of_states_mass_mₑ": 9.9, "effective_density_of_valence_states_at_300_K_per_cm3": 7.8e+20, "valence_top_at": "near k = (0.42, 0.5, 0)", "distance_to_the_next_valence_band_eV": 0.0}, "structure": {"cell": {"a": 6.972, "b": 6.019, "c": 5.632}, "sites": [["Na", "4b", 0.2459, 0.1761, 0], ["Ag", "2a", 0, 0.3355, 0.4967], ["As", "2a", 0, 0.6772, 0.0046], ["O", "2a", 0, 0.4088, 0.9147], ["O", "2a", 0, 0.69, 0.3043], ["O", "4b", 0.1972, 0.8121, 0.9]], "relaxed_in": "r²SCAN", "starting_structure": "a calculated one from the Alexandria database"}, "ground_state": {"method": "r²SCAN", "program": "dft", "energy_above_hull_meV_per_atom": 5, "magnetic_order": "none"}, "run_times": {"this_property": ["r²SCAN single point with band energies, 5 runs (16 atoms, 48 k-points): from 17 s (bands at 54 k-points) to 69 s (bands at 320 k-points) on 16 vCPUs (Intel Xeon), summing to 2.7 min.", "r²SCAN single point with band energies, 2 runs (16 atoms, 48 k-points): 26 s (bands at 1 k-point) and 55 s (bands at 46 k-points) on 4 vCPUs (Intel Xeon).", "BoltzTraP2, band interpolation and Boltzmann transport (16 atoms, 7 bands, 595 irreducible k-points): 20 s on 4 vCPUs (Intel Xeon).", "Together these used 49 vCPU-minutes."]}}